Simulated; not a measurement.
{"formula": "Sb2O3", "space_group": "P2_12_12_1", "property": "band gap", "method": {"name": "HSE06, without phonons or spin–orbit coupling, but for the values that name the coupling", "program": "dft", "known_error": "In our tests on 31 oxides and halides of Zn, Cd, Ga, In, Ge, Sn or Sb, HSE06's gap was nearly always narrower than the measured one, by 0.55 eV on average."}, "notes": ["HSE06's band edges were sought on its k-mesh, at points where the ground state's bands lie at or near their edges, and where its own levels pointed to a narrower gap. So a place that symmetry doesn't fix is usually taken from those bands, and is only rough.", "The change that spin–orbit coupling makes to the gap is from HSE06 made self-consistent with it.", "Coordinates of k are in the reciprocal axes of the conventional cell.", "The remaining notes are on the crystal's structure and ground state.", "The measured crystal that matches it was made under high pressure, and may be only metastable at normal pressure.", "A real form can lie above another if it is made at high pressure or temperature. DFT can also misrank two forms, as r²SCAN puts rutile above anatase, and hcp Co above bcc."], "values": {"band_gap_eV": 3.55, "gap_type": "indirect", "valence_top_at": "near k = (0.39, 0, 0)", "conduction_bottom_at": "Γ", "least_direct_gap_eV": 3.73, "least_direct_gap_at": "Γ", "band_gap_with_spin_orbit_eV": 3.51, "least_direct_gap_with_spin_orbit_eV": 3.69}, "measured": ["Measured on Sb2O3 (senarmontite, Fd-3m): band gap 4.2 eV.", "Measured on Sb2O3 (phase not stated): band gap 4.2 eV.", "Measured on Sb2O3 (Pccn): band gap 3.32 eV (powder, UV-Vis diffuse reflectance).", "Measured on Sb2O3 (orthorhombic, Pccn): optical gap 3.3 eV."], "structure": {"cell": {"a": 7.612, "b": 7.719, "c": 11.809}, "sites": [["Sb", "4a", 0.0079, 0.0119, 0.243], ["Sb", "4a", 0.0377, 0.566, 0.7617], ["Sb", "4a", 0.2312, 0.2421, 0.0168], ["Sb", "4a", 0.222, 0.2904, 0.4851], ["O", "4a", 0.0146, 0.3598, 0.3922], ["O", "4a", 0.0654, 0.6848, 0.614], ["O", "4a", 0.0613, 0.2188, 0.1432], ["O", "4a", 0.1358, 0.7649, 0.8504], ["O", "4a", 0.1556, 0.4831, 0.9905], ["O", "4a", 0.2555, 0.4275, 0.7474]], "relaxed_in": "r²SCAN", "starting_structure": "a calculated one from the Materials Project"}, "ground_state": {"method": "r²SCAN", "program": "dft", "energy_above_hull_meV_per_atom": 33, "band_gap_eV": 2.95, "band_gap_with_spin_orbit_eV": 2.91, "magnetic_order": "none"}, "notes_on_the_results": {"notes": ["The remaining notes are on the crystal's structure and ground state.", "The crystal lies 33 meV per atom above another structure of this formula, a measured one (COD 9007609) in space group Fd-3m, made of separate Sb₄O₆ molecules."]}, "run_times": {"this_property": ["HSE06 single point with band energies (40 atoms, 18 k-points, bands at 7 k-points): 62 s on 32 vCPUs (AMD EPYC).", "HSE06 single point with band energies (40 atoms, 8 k-points, bands at 1 k-point): 27 s on 16 vCPUs (AMD EPYC).", "HSE06+SOC single point with band energies (40 atoms, 8 k-points, bands at 1 k-point): 2.9 min on 32 vCPUs (AMD EPYC).", "Together these used 2.2 vCPU-hours."]}}